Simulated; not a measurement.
{"formula": "NaDyNiWO6", "space_group": "P2_1", "property": "surface energy and band edges", "of": {"face": "(0 0 1)", "termination": "half a plane of Na2O2, with 2 O at 1.66 Å beneath it as cut"}, "method": {"name": "r²SCAN+U (U = 2.4 eV on Ni and 3 eV on W) on a slab, with HSE06 for the band edges that are marked so", "program": "our DFT code", "known_error": "Magnets with a gap are untested, and on ten faces of other crystals ionisation energies were on average 0.8 eV too low in r²SCAN and 0.4 eV off in HSE06, and up to 1.7 and 1.1 too low. No slab in those tests had a U."}, "notes": ["The slab was started in the crystal's magnetic order, and no other was tried at the face.", "The band edges are the crystal's own, and leave out the face's states in the gap.", "The moments are sizes, for each element's outermost atoms, however deep those lie. Each is within a sphere whose radius is about 0.4 of its atom's shortest bond, so a change in that bond at the face changes the value by that alone.", "The cut leaves half of one plane on each side, and a face that ends in a whole plane can have very different values.", "The cut breaks 27.4 Na–O (2.31 to 2.81 Å) and 6.8 Ni–O (2.05 Å) bonds per nm², for the two new faces together.", "With a U, the d or f electrons at a face may have several states, and no other was sought.", "The band edges leave out the 4f levels of Dy, which may really lie in the gap and set the ionisation energy or the affinity.", "The slab is bare and stoichiometric. A learned potential (PET-OMat) chose its cut and starting positions, from which r²SCAN+U relaxed it, with its middle held. A reconstruction may have been missed.", "The remaining notes are on the crystal's structure and ground state.", "Dy is calculated as trivalent, with its 4f electrons held in the core, so their moment and levels are left out. Its PAW file is pslibrary's, regenerated with an added f projector that was set by agreement with VASP.", "In our tests on oxides of divalent Mn or Ni, the gap in r²SCAN with a U was mostly too narrow, by up to 1.8 eV.", "With spin–orbit coupling a gap in r²SCAN+U is usually too narrow, so it needn't be nearer the real one than the gap without.", "The ground state's values with spin–orbit coupling are our DFT code's without it, plus the changes that VASP finds in r²SCAN+U, since our DFT code can't add it with our PAW files that hold 4f electrons in the core.", "r²SCAN+U can choose the wrong magnetic order, or give one to a crystal that really has none."], "caution": "The crystal's structure or ground state is in some doubt; see the notes after the results.", "values": {"surface_energy_J_per_m2": 0.82, "ionisation_energy_eV": 5.22, "electron_affinity_eV": 1.74, "ionisation_energy_hse06_eV": 5.87, "electron_affinity_hse06_eV": 1.51, "gap_at_face_eV": 3.25, "empty_surface_states_below_conduction_bottom_eV": 0.23, "tensile_surface_stress_averaged_over_directions_N_per_m": 1.5, "outer_atoms_move_out_from_slab_middle_A": {"O": 0.01, "Na": -0.2}, "moment_within_spheres_of_topmost_atoms_μB": {"Ni": 1.64}, "their_moment_within_spheres_in_the_crystal_μB": {"Ni": 1.7}}, "structure": {"cell": {"a": 5.314, "b": 5.496, "c": 7.741, "beta": 90.12}, "sites": [["Na", "2a", 0.2459, 0, 0.0015], ["Dy", "2a", 0.2653, 0.1027, 0.5007], ["Ni", "2a", 0.25, 0.5434, 0.7502], ["W", "2a", 0.2395, 0.5385, 0.2342], ["O", "2a", 0.0544, 0.2189, 0.7792], ["O", "2a", 0.0746, 0.2384, 0.2166], ["O", "2a", 0.1454, 0.5049, 0.4953], ["O", "2a", 0.3293, 0.568, 0.0092], ["O", "2a", 0.4401, 0.8175, 0.3139], ["O", "2a", 0.466, 0.8428, 0.687]], "relaxed_in": "r²SCAN+U (U = 2.4 eV on Ni and 3 eV on W)", "starting_structure": "a calculated one from the Open Quantum Materials Database", "slab": {"atoms": 120, "thickness_A": 23.2, "surface_cell": {"a": 5.5, "b": 10.63, "gamma": 90.0}}}, "ground_state": {"method": "r²SCAN+U", "program": "our DFT code", "energy_above_hull_meV_per_atom": 2, "magnetic_order_without_4f_moments": "antiferromagnetic"}, "notes_on_the_results": {"notes": ["The values leave out spin–orbit coupling, which takes the crystal's gap from 3.48 to 3.33 eV, and can move both band edges.", "The remaining notes are on the crystal's structure and ground state.", "The ground state's band edges weren't searched for again with spin–orbit coupling, so its gap with that may be too wide."]}, "run_times": {"this_property": ["The learned potential PET-OMat, first guess at the structure, which DFT may not use (40 atoms): 12 s on 4 vCPUs (AMD EPYC).", "The learned potential PET-OMat, screening and relaxations of candidate slabs, 4 runs: from 2.4 min (at most 96 atoms, 1 face) to 14 min (at most 200 atoms, 9 faces) on 16 vCPUs (AMD EPYC), summing to 25 min.", "Our DFT code, r²SCAN+U relaxation in a fixed cell, 7 runs (spin-polarised, cell with vacuum): from 1.8 min (80 atoms, 4 k-points, 7 steps) to 15 min (120 atoms, 16 k-points, 5 steps) on 16 vCPUs, summing to 30 min.", "Our DFT code, r²SCAN+U single point, 15 runs (spin-polarised): from 28 s (40 atoms, 40 k-points) to 28 min (120 atoms, 36 k-points, cell with vacuum) on 16 vCPUs, summing to 87 min.", "Our DFT code, r²SCAN+U single point with band energies, 5 runs (spin-polarised): from 14 s (40 atoms, 12 k-points, bands at 1 k-point) to 37 min (120 atoms, 36 k-points, bands at 14 k-points, cell with vacuum) on 16 vCPUs, summing to 48 min.", "Our DFT code, HSE06 single point with band energies (40 atoms, 12 k-points, bands at 2 k-points, spin-polarised): 15 min on 16 vCPUs (AMD EPYC).", "Our DFT code, HSE06 single point, 2 runs (80 atoms, spin-polarised, cell with vacuum): 98 min (3 k-points) and 1.8 h (6 k-points) on 32 vCPUs (Intel Xeon).", "Our DFT code, HSE06 single point, unfinished (80 atoms, 9 k-points, spin-polarised, cell with vacuum): 13 h on 32 vCPUs (Intel Xeon).", "Together these used 566 vCPU-hours.", "These runs were for 3 cuts of its faces together."]}}